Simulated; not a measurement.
{"formula": "Ca3BCNCl2", "space_group": "Pnma", "property": "relaxed structure and formation energy", "method": {"name": "r²SCAN", "program": "dft", "known_error": "On compounds other than oxides and halides in our tests, it missed measured formation enthalpies by 0.06 eV per atom and volumes by 1.6% on average. Its competing phases and elements may have used any of our builds. Put on one zero, their energies agreed within 0.13 meV per atom in nine of ten, but about one magnetic run in fifty ended in another state."}, "notes": ["A learned potential took the relaxation's first steps, and DFT finished it. No distortion of lower symmetry was looked for, except any that an order of spins or orbitals brings, so the crystal may be unstable against one.", "The hull is built from a list of measured and predicted phases of these elements, in the same method. Most of those were relaxed by a learned potential and then loosely by DFT, which in a few left the potential's cell as it was.", "A label such as Ca1 counts that element's sites, in the structure's order.", "Our list of phases has no other structure of this formula, so none was compared.", "The gap in r²SCAN is typically 20 to 30% too narrow, by our tests."], "structure": {"cell": {"a": 13.956, "b": 3.831, "c": 11.129}, "sites": [["Ca", "4c", 0.0978, 0.25, 0.1422], ["Ca", "4c", 0.3087, 0.25, 0.2968], ["Ca", "4c", 0.3647, 0.25, 0.9305], ["B", "4c", 0.2577, 0.25, 0.5972], ["C", "4c", 0.2981, 0.25, 0.7167], ["N", "4c", 0.2259, 0.25, 0.4825], ["Cl", "4c", 0.0593, 0.25, 0.8952], ["Cl", "4c", 0.4864, 0.25, 0.1404]], "relaxed_in": "r²SCAN", "before_relaxation": {"source": "a calculated one from the Materials Project", "space_group": "Pnma", "cell": {"a": 13.903, "b": 3.851, "c": 11.236}, "sites": [["Ca", "4c", 0.1041, 0.25, 0.138], ["Ca", "4c", 0.3133, 0.25, 0.2993], ["Ca", "4c", 0.3632, 0.25, 0.9318], ["B", "4c", 0.2565, 0.25, 0.6028], ["C", "4c", 0.2936, 0.25, 0.7227], ["N", "4c", 0.23, 0.25, 0.4859], ["Cl", "4c", 0.0534, 0.25, 0.894], ["Cl", "4c", 0.4881, 0.25, 0.14]]}}, "values": {"formation_energy_eV_per_atom": -1.599, "energy_above_hull_meV_per_atom": 0, "cohesive_energy_eV_per_atom": 5.03, "band_gap_eV": 2.44, "gap_is_direct": true, "least_direct_gap_eV": 2.44, "density_g_per_cm3": 2.54, "volume_Å3_per_atom": 18.59, "magnetic_order": "none", "dimensions_of_bonding": 3, "is_polar": false, "nearest_neighbours_Å": {"B–N": 1.35, "B–C": 1.44, "Ca–N": 2.37, "Ca–C": 2.54, "Ca–Cl": 2.8}, "neighbours": {"Ca1": "2 C at 2.54 Å (98° apart), 4 Cl (1 at 2.80, 1 at 2.88 and 2 at 2.94 Å) and 2 B at 2.83 Å", "Ca2": "1 N at 2.37 Å, 2 C at 2.59 Å and 3 Cl (2 at 2.87 and 1 at 3.03 Å) [CaNC₂Cl₃ octahedron, angles 72 to 106°]", "Ca3": "2 N at 2.37 Å, 1 C at 2.55 Å and 3 Cl (1 at 2.89 and 2 at 2.93 Å) [CaN₂CCl₃ octahedron, angles 78 to 108°]", "B": "1 N at 1.35 Å and 1 C at 1.44 Å (N–B–C 176°)", "C": "1 B at 1.44 Å and 5 Ca (2 at 2.54, 1 at 2.55 and 2 at 2.59 Å)", "N": "1 B at 1.35 Å and 3 Ca at 2.37 Å", "Cl1": "5 Ca (1 at 2.80, 2 at 2.87 and 2 at 2.94 Å)", "Cl2": "5 Ca at 2.88 to 3.03 Å"}, "shortest_distances_of_other_pairs_Å": {"Ca–Ca": 3.41}, "lowest_mixture_of_other_formulas": [{"formula": "Ca9B2C4Cl8", "space_group": "Cmcm", "share_of_atoms": 0.479, "formation_energy_eV_per_atom": -1.629, "structure_is_from": "the Materials Project"}, {"formula": "Ca2BN2Cl", "space_group": "Pnma", "share_of_atoms": 0.25, "formation_energy_eV_per_atom": -1.757, "structure_is_from": "the Materials Project"}, {"formula": "Ca2NCl", "space_group": "R-3m", "share_of_atoms": 0.167, "formation_energy_eV_per_atom": -1.828, "structure_is_from": "the Materials Project"}, {"formula": "CaB2C2", "space_group": "I4/mcm", "share_of_atoms": 0.104, "formation_energy_eV_per_atom": -0.431, "structure_is_from": "the Materials Project"}], "energy_above_that_mixture_meV_per_atom": -30}, "measured": ["Measured: density 2.53 g/cm³ (orthorhombic, X-ray density)."], "notes_on_the_results": {"notes": ["Through its 2 C and 4 Cl, Ca1 shares a face with 1 Ca, edges with 7 Ca, and corners with 7 Ca (Ca–Cl/C–Ca 105 to 179°). Through its 2 C, 1 N and 3 Cl, Ca2 shares a face with 1 Ca, edges with 5 Ca, and corners with 9 Ca (Ca–Cl/C–Ca 89 to 179°). Through its 1 C, 2 N and 3 Cl, Ca3 shares edges with 8 Ca, and corners with 4 Ca (Ca–Cl–Ca 89 to 177°). That count leaves out B.", "The formation energy is relative to fcc Ca, α-rhombohedral B, graphite, N₂ molecules and Cl₂ molecules.", "The relaxed crystal is itself among the listed phases, one from the Materials Project, and the Materials Project or the COD lists a sample in its space group.", "No moments survive from a start with parallel spins.", "The band gap is direct, at Γ."]}, "run_times": {"relaxation_and_ground_state": ["The learned potential PET-MAD, first guess at the structure, which DFT may not use (32 atoms): 15 s on 4 vCPUs (AMD EPYC).", "r²SCAN single point, 2 runs (32 atoms): 12 s (72 k-points) and 16 s (20 k-points, spin-polarised) on 16 vCPUs (AMD EPYC).", "r²SCAN relaxation (32 atoms, 20 k-points, 6 steps): 18 s on 16 vCPUs (AMD EPYC).", "r²SCAN single point with band energies (32 atoms, 20 k-points, bands at 64 k-points): 27 s on 16 vCPUs (AMD EPYC).", "r²SCAN single point with band energies (32 atoms, 20 k-points, bands at 5 k-points): 21 s on 4 vCPUs (AMD EPYC).", "Together these used 22 vCPU-minutes."]}}